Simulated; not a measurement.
{"material": "amorphous Si₃₈Hf₃₆La₂₆ oxide", "nominal_atomic_percent": {"Hf": 12.54, "La": 9.06, "O": 65.16, "Si": 13.24}, "how_its_cells_were_made": "The learned potential PET-MAD-S 1.6 cooled 6 melts of about 100 atoms (starting temperature 4200 to 4500 K) at 93 to 98 K/ps, with its pressure corrected to DFT's, to 45% of their starting temperature, and then to 300 K in a few ps. VASP, in r²SCAN+rVV10 without spin, then relaxed each glass's atoms and volume at 0 K. Springs kept the hot anions from pairing. So fast a quench leaves more disorder than a real glass has, and the composition may really crystallise or unmix.", "cell": "Number 1 of 6. One cell's values scatter about the glass's.", "atoms_in_the_cell": {"Hf": 13, "La": 10, "O": 67, "Si": 13}, "structure": {"method": "A learned potential's quench, last relaxed in r²SCAN+rVV10 by our DFT code.", "cubic_cell_side_angstrom": 11.284, "positions_angstrom": {"Hf": [[9.93, 6.44, 4.34], [1.21, 6.83, 2.17], [7.02, 10.49, 0.61], [1.96, 4.44, 4.11], [5.14, 2.33, 4.95], [5.23, 9.81, 5.86], [9.96, 6.57, 7.93], [0.94, 9.26, 8.57], [2.27, 11.07, 3.52], [3.29, 0.06, 8.26], [9.18, 9.85, 8.82], [10.83, 0.3, 5.8], [4.04, 5.83, 8.74]], "La": [[10.28, 4.6, 0.73], [7.04, 2.74, 1.55], [3.85, 4.78, 1.01], [10.95, 2.42, 8.65], [4.23, 8.04, 3.16], [8.84, 2.96, 4.89], [6.24, 8.43, 9.06], [3.08, 9.16, 0.08], [1.69, 8.17, 5.47], [10.57, 9.82, 2.5]], "O": [[1.55, 1.1, 5.24], [2.52, 6.48, 3.82], [3.78, 1.56, 6.51], [7.61, 4.22, 8.67], [2.07, 9.14, 2.61], [0.56, 10.24, 4.57], [9.68, 0.49, 9.49], [3.6, 9.98, 4.67], [2.45, 5.83, 7.53], [3.52, 4.11, 9.94], [5.92, 0.51, 1.74], [0.01, 8.17, 0.95], [10.11, 0.96, 3.98], [5.99, 6.18, 4.67], [0.78, 6.03, 0.28], [6.09, 0.44, 5.88], [7.99, 4.6, 0.05], [10.63, 8.9, 9.87], [8.27, 5.27, 3.55], [6.79, 7.32, 2.55], [0.4, 3.14, 3.9], [1.95, 4.64, 2.15], [8.59, 7.94, 8.24], [7.31, 1.76, 7.89], [5.94, 3.29, 10.56], [9.39, 5.77, 6.15], [2.2, 9.9, 7.15], [1.48, 7.83, 9.93], [4.8, 10.14, 7.82], [0.74, 5.59, 5.49], [10.13, 11.23, 0.8], [0.18, 7.69, 7.34], [7.87, 9.65, 10.33], [5.89, 4.91, 2.3], [1.67, 1.42, 7.86], [2.16, 10.52, 9.68], [0.07, 7.76, 3.8], [4.19, 7.77, 5.62], [3.32, 11.18, 1.62], [7.49, 10.41, 7.75], [5.41, 9.47, 0.08], [4.05, 7.62, 9.39], [4.08, 1.12, 3.62], [3.2, 7.07, 1.28], [10.23, 6.4, 10.0], [10.24, 2.46, 10.91], [3.79, 3.7, 4.46], [10.74, 10.4, 7.49], [4.15, 1.39, 9.6], [6.4, 8.22, 6.52], [6.24, 9.32, 4.07], [4.4, 2.51, 1.37], [6.68, 3.46, 6.09], [8.02, 9.62, 2.13], [0.87, 0.94, 2.46], [7.91, 1.05, 0.1], [10.56, 2.2, 6.49], [5.9, 5.83, 9.99], [1.88, 3.56, 6.37], [8.78, 8.12, 4.09], [5.15, 3.4, 8.17], [8.71, 0.55, 5.93], [10.86, 5.6, 2.75], [6.77, 2.41, 3.79], [9.73, 2.73, 2.29], [5.36, 5.96, 7.28], [0.02, 4.75, 7.99]], "Si": [[7.48, 8.63, 3.3], [6.71, 3.26, 7.67], [1.21, 4.99, 6.93], [5.53, 6.94, 6.03], [6.78, 5.82, 3.26], [9.53, 0.98, 11.05], [4.4, 1.03, 2.0], [6.93, 4.6, 10.15], [4.6, 2.9, 9.63], [0.08, 7.41, 10.72], [2.21, 1.97, 6.42], [11.01, 1.96, 3.01], [7.41, 0.46, 6.87]]}}, "density": {"method": "The volume that VASP's r²SCAN+rVV10 gave after the learned potential's quench.", "known_error": "It was 4% from the measured density (root mean square) in 45 oxide glasses and dense films.", "g_per_cm3": 5.95}, "thermal_conductivity": {"method": "Calculated by the harmonic theory of Allen and Feldman, in r²SCAN+rVV10 without spin, by our plane-wave PAW DFT code. That relaxed the cell's atoms again at its volume, to 0.003 eV/Å, and found its force constants by perturbation theory, at 500 eV and Γ. They were interpolated to 4×4×4 wavevectors, with the long-ranged forces of the Born charges. A mode's diffusivity sums its couplings to the others by the heat flux, and we gave that sum's delta function a Gaussian's standard deviation of 1.1 meV, which is four spacings of the lower half of the modes. The modes have Bose–Einstein statistics, and the structure is frozen at every temperature. Anharmonicity, the long free paths of sound waves, any electrons' heat and a film's interfaces are left out.", "known_error": "It usually reads low, and it failed its check on films. For about 55 bulk oxide glasses at room temperature, it gave a median 0.8 of the measured value, and 0.65 to 1.1 for eight in ten. About a quarter of those were measured as diffusivities, which we multiplied by our own heat capacities. For 19 oxide and nitride films the median was 0.8 too, but that range was 0.5 to 1.6, and it predicted the changes between one laboratory's films no better than assuming none. In–Zn and In–Ga–Zn oxides read 0.45 to 0.75, and no oxide of Hf or Zr could be checked. Other temperatures are nearly unchecked, and the cold values can be much lower still, as Si₃N₄'s was at 100 K.", "at_300_k_w_per_m_k": 0.618, "along_x_y_and_z_at_300_k_w_per_m_k": [0.632, 0.617, 0.605], "by_temperature_w_per_m_k": {"100 K": 0.334, "150 K": 0.444, "200 K": 0.522, "250 K": 0.578, "300 K": 0.618, "400 K": 0.671, "500 K": 0.702, "600 K": 0.721}}, "dielectric_response": {"method": "Perturbation theory in r²SCAN+rVV10 by our DFT code, on a shifted 2×2×2 mesh, with the ions' part from the harmonic modes at Γ. One soft mode can dominate that part in a cell.", "known_error": "These weren't themselves checked against measurements. In 356 oxide cells both constants were a median 2% above those of a method in VASP, whose static constant erred by about 25% against measured oxides. That one was 1.6 to 1.8 times too high for five of nine films with much La or Zr, and only 0.4 to 0.6 of the four highest measured constants, those of Nb₂O₅, SrTa₂O₆, LaLuO₃ and a bismuth borate.", "electronic_dielectric_constant": 3.49, "static_dielectric_constant": 13.3, "mean_born_charges_e": {"Hf": 4.7, "La": 4.12, "O": -2.18, "Si": 3.36}}, "run_times": ["r²SCAN+rVV10 relaxation, perturbation theory with a field and Allen–Feldman sums in our DFT code (103 atoms): 734 s on 16 vCPUs (AMD EPYC)."]}